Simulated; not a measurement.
{"formula": "Ba3P2", "space_group": "I-42d", "property": "surface energy and band edges", "of": {"face": "(1 1 0)", "terminations": ["half a plane of P, with Ba at 0.53 Å beneath it as cut", "half a plane of P, with Ba at 0.53 Å beneath it as cut"]}, "method": {"name": "r²SCAN+rVV10 on a slab, with HSE06 for the band edges that are marked so", "program": "dft", "known_error": "In our tests on ten faces, ionisation energies were on average 0.4 eV off in HSE06 and 0.8 in r²SCAN, and up to 1.1 and 1.7 too low (MgO), and seven faces' affinities 0.3 and 0.4 eV off on average, and up to 0.9 and 1.2; the surface energy is untested."}, "notes": ["The band edges are the crystal's own, and leave out the face's states in the gap, which either side may hold.", "The cut leaves half of one plane on each side, and a face that ends in a whole plane can have very different values.", "The slab's two sides end in the same planes, but their atoms may lie differently, so its energy and stress are their means, and any pair of numbers has one for each.", "The slab is bare and stoichiometric. A learned potential (PET-OMat) chose its cut and starting positions, from which r²SCAN+rVV10 relaxed it, with its middle held. A reconstruction may have been missed."], "caution": "Some of these results are doubtful; see the notes after them.", "values": {"mean_surface_energy_J_per_m2": 0.73, "ionisation_energy_eV": [3.07, 3.17], "electron_affinity_eV": [2.72, 2.81], "ionisation_energy_hse06_eV": [3.25, 3.32], "electron_affinity_hse06_eV": [2.59, 2.66], "filled_surface_states_above_valence_top_eV": 0.28, "mean_tensile_surface_stress_averaged_over_directions_N_per_m": -0.2, "outer_atoms_move_out_from_slab_middle_A": [{"P": -0.49}, {"P": -0.37}]}, "structure": {"cell": {"a": 9.775, "c": 29.275}, "sites": [["Ba", "16e", 0.0633, 0.1862, 0.0653], ["Ba", "16e", 0.0692, 0.188, 0.3909], ["Ba", "16e", 0.0851, 0.1622, 0.7319], ["P", "8c", 0, 0, 0.1652], ["P", "8d", 0.3783, 0.25, 0.125], ["P", "16e", 0.138, 0.2399, 0.2885]], "relaxed_in": "r²SCAN+rVV10", "starting_structure": "a calculated one from the Materials Project", "slab": {"atoms": 120, "thickness_A": 20.7, "surface_cell": {"a": 13.82, "b": 16.19, "gamma": 115.3}}}, "ground_state": {"method": "r²SCAN+rVV10", "program": "dft", "energy_above_hull_meV_per_atom": 0, "magnetic_order": "none"}, "notes_on_the_results": {"notes": ["The cut breaks 14.8 Ba–P (3.18 to 3.59 Å) bonds per nm², besides 1.0 Ba–P (3.79 Å) contacts, for the two new faces together.", "Another cut of this face gives 0.74 J/m².", "Another cut of this face, which the learned potential puts about as low or lower, wasn't calculated to the end or failed a check.", "The remaining notes are on the crystal's structure and ground state.", "Learned potentials relaxed some other structures of this formula and put them higher, and DFT didn't calculate them, so one may still be lower.", "In r²SCAN+rVV10, a gap as narrow as this crystal's is often half the real one, or less."]}, "run_times": {"this_property": ["The learned potential PET-OMat, first guess at the structure, which DFT may not use (40 atoms): 11 s on 4 vCPUs (AMD EPYC).", "The learned potential PET-OMat, screening and relaxations of candidate slabs, 3 runs (at most 128 atoms): from 54 s (1 face) to 6.4 min (12 faces) on 16 vCPUs (AMD EPYC), summing to 8.8 min.", "r²SCAN+rVV10 relaxation in a fixed cell, 10 runs (cell with vacuum): from 35 s (40 atoms, 9 k-points, 6 steps) to 14 min (120 atoms, 12 k-points, 11 steps) on 16 vCPUs, summing to 41 min.", "r²SCAN+rVV10 single point, 24 runs: from 10 s (40 atoms, 4 k-points, cell with vacuum) to 18 min (120 atoms, 24 k-points, cell with vacuum) on 16 vCPUs, summing to 98 min.", "r²SCAN+rVV10 single point with band energies, 6 runs: from 11 s (40 atoms, 16 k-points, bands at 1 k-point) to 14 min (120 atoms, 24 k-points, bands at 14 k-points, cell with vacuum) on 16 vCPUs (AMD EPYC), summing to 42 min.", "HSE06 single point (40 atoms, 9 k-points): 49 s on 32 vCPUs (Intel Xeon).", "HSE06 single point, 3 runs (cell with vacuum): from 72 s (40 atoms, 4 k-points) to 7.4 min (80 atoms, 4 k-points) on 16 vCPUs (AMD EPYC), summing to 12 min.", "Together these used 54 vCPU-hours.", "These runs were for 6 cuts of its faces together."]}}